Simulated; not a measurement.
{"formula": "Fe2IrPt5", "space_group": "Pbam", "property": "magnetic ground state among collinear orders", "method": {"name": "r²SCAN", "program": "dft", "known_error": "On metals of V to Ni other than oxides and halides in our tests, it told rightly whether a magnet has a net moment or is an antiferromagnet in 82 of 96, made strong magnets' net moments 14% too large on average, and gave moments to 13 of 22 that have no magnetic order. Its competing phases and elements may have used any of our builds. Put on one zero, their energies agreed within 0.13 meV per atom in nine of ten, but about one magnetic run in fifty ended in another state."}, "notes": ["The moments are spins alone, and a site's is that within a sphere whose radius is about 0.4 of its atom's shortest bond.", "A label such as Pt2 counts that element's sites, in the structure's order.", "The values with spin–orbit coupling rest on a further run, with no atom moved and the spins started along c. All the others leave it out.", "r²SCAN puts the magnetic metals Cr, Fe and Co too low in energy beside many of their compounds, so one that has been made can seem unstable, most of all where that element is among its competing phases.", "Plain r²SCAN's moments in the antiferromagnetic metals that we tested were about right where the measured ones are large, but 1 to 2 μB too high where those are about 2 μB or less. Plain r²SCAN also gives moments, small or large, to many metals that have no magnetic order."], "caution": "Some of these results are doubtful; see the notes after them.", "structure": {"cell": {"a": 5.517, "b": 11.028, "c": 3.812}, "sites": [["Fe", "4g", 0.2429, 0.1225, 0], ["Ir", "2b", 0, 0, 0.5], ["Pt", "2d", 0, 0.5, 0.5], ["Pt", "4g", 0.2503, 0.8771, 0], ["Pt", "4h", -0.0014, 0.2484, 0.5]], "relaxed_in": "r²SCAN", "starting_structure": "a calculated one from the Alexandria database"}, "values": {"magnetic_order": "antiferromagnetic", "kind_of_order_is_decided_in_this_method": true, "net_moment_μB_per_formula_unit": 0.0, "site_moments_μB": {"Fe": [3.56, -3.56], "Pt2": [0.14, -0.14]}, "with_spin_orbit": {"sizes_of_spin_moments_μB": {"Fe": 3.54}}, "without_it_on_the_same_k_points": {"sizes_of_spin_moments_μB": {"Fe": 3.56}}, "list_of_orders": [{"order": "spins opposed in all of the Fe–Fe pairs at 3.82 Å, none at 3.86 Å, all at 3.89 Å and all at 3.91 Å", "energy_meV_per_magnetic_atom": -42}, {"order": "the ground state's order (spins opposed in none of the Fe–Fe pairs at 3.82 Å, all at 3.86 Å, none at 3.89 Å and none at 3.91 Å)", "energy_meV_per_magnetic_atom": -40}, {"order": "spins opposed in none of the Fe–Fe pairs at 3.82 Å, all at 3.86 Å, all at 3.89 Å and half at 3.91 Å", "energy_meV_per_magnetic_atom": -26}, {"order": "spins opposed in all of the Fe–Fe pairs at 3.82 Å, none at 3.86 Å, none at 3.89 Å and half at 3.91 Å", "energy_meV_per_magnetic_atom": -24}, {"order": "parallel spins", "energy_meV_per_magnetic_atom": 0}]}, "ground_state": {"method": "r²SCAN", "program": "dft", "energy_above_hull_meV_per_atom": 13}, "notes_on_the_results": {"notes": ["By their coarse meshes of k-points, the list's energies can be several meV off.", "Spins are opposed in 2/3 of the Fe–Fe pairs at 3.81 Å and in none at 3.92 Å. The spins form alternating (001) layers, 3.8 Å apart.", "This is the lowest state found from 15 collinear starts. The list's distances and energies, per Fe, are from rougher runs with fewer k-points, on the structure relaxed from parallel spins. With the two compared states relaxed and with the full k-points, this state lies 46 meV per Fe below parallel spins. The order that is lowest in the list has no final run to set against this one, so the pattern of the opposed spins is in doubt. The list leaves out further states, from −18.1 up."]}}